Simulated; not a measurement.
{"title": "Selective deposition: a molecule's loss from a full layer of SiMe₃Cl [chlorotrimethylsilane] on amorphous HfO₂ with 6.7 OH per nm², by H₂O [water]", "notation": "A star marks what is bound to the surface. Where an atom or a bond is called the face's, it may be the layer's.", "scope": "Only a few sorts of loss were searched, and “the by-product” is whatever leaves the layer. No other isomer of what leaves was searched.", "series": [{"series": "Selective deposition: a molecule's loss from a layer of SiMe₃Cl [chlorotrimethylsilane] on each surface, by H₂O [water]", "what_changes": "the surface"}, {"series": "Selective deposition: a molecule's loss from a layer of each inhibitor on amorphous HfO₂ with 6.7 OH per nm², by H₂O [water]", "what_changes": "the inhibitor"}, {"series": "Selective deposition: a molecule's loss from a layer of SiMe₃Cl [chlorotrimethylsilane] on amorphous HfO₂ with 6.7 OH per nm², by each co-reactant", "what_changes": "the co-reactant"}], "method": {"slab": "The slab was cut from a glass that the learned potential PET-MAD-S 1.6 quenched from the melt, and that r²SCAN+rVV10 relaxed to zero stress. Its lower part is held, and carries three split water molecules. That potential placed the water, and annealed the slab, and r²SCAN+rVV10 then chose among several forms. It carries a layer of SiC₃H₉ from SiMe₃Cl, held by Si–O bonds, in place of some of the face's H (SiMe₃Cl + H* → SiC₃H₉* + HCl), with 3 in the cell, or 2.5 per nm². Learned potentials proposed that packing, and it's full by our own criterion. For each sort of loss up to three molecules were tried, from the half that the potential finds better held (or the nearest pairs, for a disulfide), and the easiest is given. A weaker one may go sooner, and the last ones later. For this record DFT relaxed all but the 49 held atoms of the slab's 141 (Hf₂₈Si₃C₉H₃₈O₆₃), in a periodic cell of 11.05 by 10.82 Å at 92° (1.19 nm²) that is 32.5 Å high.", "dft": "Plane-wave PAW DFT, with a cutoff of 540 eV (around which the plane waves fade out), the Γ point alone, Gaussian smearing of 0.01 eV and a dipole correction. Each gas is one molecule in a box, at the same cutoff. Structures were converged on r²SCAN+rVV10's own forces, to 0.03 eV/Å unless a doubt says otherwise, by our optimiser, in which a learned potential only chooses the next point. Each energy is then a single point with a search for lower electronic states, magnetic ones included. The values in HSE06-D3(BJ), optB88-vdW, rev-vdW-DF2 and ωB97M-V are such single points on r²SCAN+rVV10's structures, and not those methods' own minima or saddles.", "search_for_poses": "The bound state is the lowest unreacted one that the searches for reactions met, so only places near the reacting sites were tried.", "search_for_reactions": "The sorts of reaction were chosen by rule, from the molecule's groups and the face's sites. Each was searched with the potential PET-MAD (PET-MAD-S 1.6, learned from r²SCAN without spin), with D3(BJ) added, from many docked starts at a few sites of each kind, by climbing from half-made bonds and by driving them. DFT followed the likeliest paths of the likeliest sorts, going by their tops and by how firmly their products are held. A product is its own path's, and a lower one may lie at another site. A saddle has a negative curvature in DFT, and was followed down on both sides. No barrier was searched for between the gas, the bound state and a path's own start. A lower path, or another reaction altogether, may exist.", "warnings": "The optimiser's points go through the program's interface for dynamics, which can warn of a trajectory's energy whenever the search jumps to an unrelated structure. A real change of electronic state at a given structure shows against its single point, and is then listed as a doubt.", "states": "All of these are r²SCAN+rVV10's, unless a key names another method. An atom's number is its place in the cell, and a bonded neighbour is any atom within about 1.3 times the sum of the covalent radii, which at a saddle can be a mere contact. Energies count from the surface before the step, with any arriving gas far away. An imaginary wavenumber is from DFT's curvature along a direction that the optimiser's model gave, so its size is a lower limit. A slab's gap and edges are those of the whole thin slab at its k-points, surface states and underside included, so they aren't the material's own. Where a molecule has no bound empty level, its LUMO is a state of its box. The dipole is the whole cell's, and is positive where its positive end is on top. Lists of vibrations hold the other atoms still, and so can give a smaller imaginary one. Positions are those of the molecule and the atoms that hold it, with the vacuum along +z."}, "known_errors": ["This method's transition states missed our check against measurements: r²SCAN+rVV10 put 18 of 19, mostly of small molecules on silicon and metals, lower against the gas than experiments do, and was off by 0.38 eV on average (76% of their mean size, or 3.7 decades in a rate at 250 °C), and rev-vdW-DF2 by 0.30 eV (59%). A second check judged r²SCAN+rVV10's mean errors by pass marks that we fixed beforehand. Its measurements are mostly of small molecules, and its desorptions mostly of weakly bound ones, near 200 K. The 55 free-energy barriers to desorption from metals were 22% off, mostly too high, which passes, but is no better than guessing one value for all (rev-vdW-DF2 was 30% off, mostly too low, and misses). Without Au and Ag r²SCAN+rVV10's error is 32%, which would miss. The 31 on bare oxides and graphite were 18% off, which passes (rev-vdW-DF2 was 29% off, and misses). The 20 prefactors of desorption were 1.5 decades off, mostly too high, which only just passes, but is no better than guessing one value for all. The 16 free-energy barriers to a first reaction on metals were 26% off, mostly too low, which misses (rev-vdW-DF2 was 26% off, mostly too low, and misses). The 14 free-energy barriers to a layer's decomposition on metals were 51% off, mostly too high, which misses, and is no better than guessing one value for all (rev-vdW-DF2 was 50% off, and misses). The worst was four times too high, in a perfect layer that left its fragments no free site, and 3 more layers gave no value. The 10 chances that a precursor reacts at a collision were 4.2 decades off, too high in 8, which misses, and is no better than guessing one value for all (rev-vdW-DF2 was 4.0 decades off, too high in 8, and misses). About half of those references are our estimates from the dose that saturates a face, whereas the calculation is for its best site. The 12 chances that H₂ or CH₄ reacts at a collision with a metal were 1.6 decades off, too high in 12, which passes (rev-vdW-DF2 was 1.0 decades off, too high in 10, and passes). The 43 full layers' densities were 27% off, which misses. On metals the outcome was right for 42 of 43 molecules that react on heating, and 18 of 27 that leave whole, which misses. Another 5 of its slowest cases hadn't ended. No rate was checked for a precursor of Mo, Ru or Hf, on a native oxide, or for any precursor on a layer.", "Outside the rates, energies are electronic ones, extrapolated to no smearing, with no zero-point, thermal or entropy terms and no spin–orbit coupling. They hold for this slab and coverage, and the slab's size wasn't varied for this case.", "The layer is one small, perfect patch, and its neighbours' rearranging adds noise to every energy. A molecule beside a gap, a step or an earlier loss may go much sooner. One that has made further bonds to the face or to its neighbours, which this layer leaves out, may go much later.", "These are calculated steps on ideal slabs, and no forecast of whether or where a film grows, even where the methods agree. A rule that we built on such steps called 22 of 50 published cases of selective deposition rightly (44%), where always saying “no selectivity” gets 25."], "doubts": ["This is one patch of 1.2 nm² of one glass, whose sites differ from each other and from other patches'."], "binding": {"value": {"quantity": "adsorption energy, which is negative where it binds. With its sign turned it's the barrier to desorption, if none lies in the way of adsorption", "eV": {"r²SCAN+rVV10": -1.01, "HSE06-D3(BJ)": -0.88, "optB88-vdW": -0.95, "rev-vdW-DF2": -0.85, "ωB97M-V": -1.02}, "agreement": "The slab's 5 methods with dispersion agree on the sign, and span 0.17 eV, or 17% of r²SCAN+rVV10's value."}, "held_by": "1 bond between its O and the face's Hf and 2 hydrogen bonds between its H and the face's O", "shortest_distances_Å": {"its O to the face's Hf": 2.38, "its H to the face's O": 1.83}, "states": {"the surface alone": {"bonded_neighbours_Å": {"O68": "Hf84 2.03, Hf48 2.11, Hf64 2.17", "Hf71": "O99 1.98, O80 2.05, O56 2.06, O70 2.15, O61 2.20, O67 2.20"}, "bader_charges_e": {"O68": -1.35, "Hf71": 2.71}, "gap_eV": {"r²SCAN+rVV10": 4.38, "HSE06-D3(BJ)": 5.4}, "band_edges_from_the_vacuum_eV": {"r²SCAN+rVV10": {"highest_filled": -5.55, "lowest_empty": -1.18}, "HSE06-D3(BJ)": {"highest_filled": -6.24, "lowest_empty": -0.84}}, "dipole_e_Å": 0.6}, "the free molecule": {"bonded_neighbours_Å": {"O142": "H143 0.96, H144 0.96", "H144": "O142 0.96"}, "bader_charges_e": {"O142": -1.13, "H144": 0.57}, "homo_lumo_gap_eV": {"r²SCAN+rVV10": 7.22, "HSE06-D3(BJ)": 7.97}}, "the bound molecule": {"bonded_neighbours_Å": {"O68": "Hf84 2.07, Hf48 2.13, Hf64 2.23", "Hf71": "O99 1.97, O80 2.08, O56 2.13, O70 2.16, O67 2.23, O61 2.25, O142 2.38", "O142": "H143 0.97, H144 0.98, Hf71 2.38", "H144": "O142 0.98"}, "bader_charges_e": {"O68": -1.38, "Hf71": 2.75, "O142": -1.24, "H144": 0.64, "sum over the atoms from the gas": -0.01}, "gap_eV": {"r²SCAN+rVV10": 4.38, "HSE06-D3(BJ)": 5.42}, "dipole_e_Å": 0.59}}, "vibrations": {"method": "r²SCAN+rVV10, harmonic, with imaginary wavenumbers written as negative", "moving_atoms": "H2O2", "zero_point_energy_less_the_reactants_eV": 0.11, "wavenumbers_per_cm": [3711, 3371, 1640, 739, 624, 565, 457, 401, 354, 280, 214, 181]}, "positions_Å": "Hf48 3.39 7.98 12.18; O56 6.77 6.86 13.45; O61 8.27 4.71 14.84; Hf64 2.24 10.10 14.76; O67 7.94 8.77 14.90; O68 3.06 8.09 14.28; O70 5.81 5.29 15.90; Hf71 7.41 6.69 15.48; O80 9.48 6.86 15.57; Hf84 1.87 6.82 15.39; O99 7.39 6.87 17.45; O142 5.44 7.99 15.74; H143 5.52 8.91 16.04; H144 4.69 7.97 15.10"}, "reactions": [{"sort": "the group's replacement by the co-reactant", "equation": "C₃H₉OSi* + H₂O → C₃H₁₀OSi + OH*", "reacting_bonds": {"where_the_path's_search_began": "at a Hf atom bonded to six O, for the first molecule that was tried", "bonds_to_form": ["H143–O102", "O142–Hf55"], "bonds_to_break": ["O142–H143"], "bonds_free_to_break_or_stay": ["O102–Hf55"]}, "outcome": "One saddle was found on the path.", "values": [{"quantity": "barrier, from the bound molecule to the highest saddle", "eV": {"r²SCAN+rVV10": 1.08, "HSE06-D3(BJ)": 1.09, "optB88-vdW": 1.07, "rev-vdW-DF2": 0.99, "ωB97M-V": 1.17}, "agreement": "The slab's 5 methods with dispersion span 0.18 eV, or 17% of r²SCAN+rVV10's value."}, {"quantity": "energy of the highest saddle, from the reactants apart", "eV": {"r²SCAN+rVV10": 0.07, "HSE06-D3(BJ)": 0.2, "optB88-vdW": 0.12, "rev-vdW-DF2": 0.14, "ωB97M-V": 0.15}, "agreement": "The slab's 5 methods with dispersion agree on the sign, and span 0.13 eV, about a value near zero."}, {"quantity": "reaction energy with all the products on the surface, from the reactants apart", "eV": {"r²SCAN+rVV10": -0.19, "HSE06-D3(BJ)": -0.12, "optB88-vdW": -0.14, "rev-vdW-DF2": -0.17, "ωB97M-V": -0.11}, "agreement": "The slab's 5 methods with dispersion agree on the sign, and span 0.08 eV, or 42% of r²SCAN+rVV10's value."}, {"quantity": "reaction energy with the by-product in the gas, from the reactants apart", "eV": {"r²SCAN+rVV10": 0.47, "HSE06-D3(BJ)": 0.62, "optB88-vdW": 0.59, "rev-vdW-DF2": 0.45, "ωB97M-V": 0.55}, "agreement": "The slab's 5 methods with dispersion agree on the sign, and span 0.17 eV, or 36% of r²SCAN+rVV10's value."}, {"quantity": "desorption energy of the by-product, which includes the surface's relaxation afterwards, with no barrier searched for", "eV": {"r²SCAN+rVV10": 0.65, "HSE06-D3(BJ)": 0.74, "optB88-vdW": 0.74, "rev-vdW-DF2": 0.61, "ωB97M-V": 0.66}, "agreement": "The slab's 5 methods with dispersion agree on the sign, and span 0.13 eV, or 20% of r²SCAN+rVV10's value."}], "states": [{"state": "the path's start", "is": "a minimum", "energy_eV": -0.62, "lengths_Å": {"H143–O102": 2.34, "O142–Hf55": 2.22, "O142–H143": 0.96, "O102–Hf55": 2.03}}, {"state": "the saddle", "is": "a saddle", "energy_eV": 0.07, "lengths_Å": {"H143–O102": 1.13, "O142–Hf55": 2.08, "O142–H143": 1.27, "O102–Hf55": 2.43}, "angles_deg": {"O142–H143–O102": 148, "Hf55–O102–H143": 69, "H143–O142–Hf55": 82, "O102–Hf55–O142": 61}, "imaginary_wavenumber_per_cm": 256, "bonded_neighbours_Å": {"Hf55": "O81 2.05, O142 2.08, O70 2.13, O94 2.14, O72 2.17, O97 2.22, O102 2.43, H143 2.28", "O102": "H143 1.13, Si116 1.66, Hf55 2.43", "O142": "H144 0.99, Hf55 2.08", "H143": "O102 1.13, Hf55 2.28"}, "bader_charges_e": {"Hf55": 2.76, "O102": -1.53, "O142": -1.32, "H143": 0.64}, "gap_eV": {"r²SCAN+rVV10": 4.36, "HSE06-D3(BJ)": 5.35}, "dipole_e_Å": 0.61}, {"state": "the path's end", "is": "a minimum", "energy_eV": -0.19, "lengths_Å": {"H143–O102": 0.99, "O142–Hf55": 1.98, "O142–H143": 1.67, "O102–Hf55": 3.91}, "bonded_neighbours_Å": {"Hf55": "O142 1.98, O70 2.04, O81 2.06, O94 2.17, O72 2.17, O97 2.18", "O102": "H143 0.99, Si116 1.64", "O142": "H144 0.98, Hf55 1.98", "H143": "O102 0.99"}, "bader_charges_e": {"Hf55": 2.73, "O102": -1.51, "O142": -1.3, "H143": 0.65}, "gap_eV": {"r²SCAN+rVV10": 4.34, "HSE06-D3(BJ)": 5.42}, "dipole_e_Å": 0.31}, {"state": "the surface after the step", "is": "a minimum", "lengths_Å": {"O142–Hf55": 1.95}, "bonded_neighbours_Å": {"Hf55": "O142 1.95, O70 2.04, O81 2.09, O94 2.17, O72 2.18, O97 2.19", "O142": "H144 0.98, Hf55 1.95"}, "bader_charges_e": {"Hf55": 2.72, "O142": -1.28}, "gap_eV": {"r²SCAN+rVV10": 4.33, "HSE06-D3(BJ)": 5.36}, "band_edges_from_the_vacuum_eV": {"r²SCAN+rVV10": {"highest_filled": -5.63, "lowest_empty": -1.3}, "HSE06-D3(BJ)": {"highest_filled": -6.32, "lowest_empty": -0.96}}, "dipole_e_Å": 0.53}, {"state": "the leaving gas", "is": "a molecule of SiC₃H₁₀O", "lengths_Å": {"H143–O102": 0.96}, "bonded_neighbours_Å": {"O102": "H143 0.96, Si116 1.66", "H143": "O102 0.96"}, "bader_charges_e": {"O102": -1.43, "H143": 0.58}, "homo_lumo_gap_eV": {"r²SCAN+rVV10": 6.58, "HSE06-D3(BJ)": 6.97}}], "vibrations_at_its_top": {"method": "r²SCAN+rVV10, harmonic, with imaginary wavenumbers written as negative", "moving_atoms": "C3H12O3Si", "zero_point_energy_less_the_reactants_eV": 0.01, "wavenumbers_per_cm": [3869, 3133, 3128, 3101, 3099, 3098, 3095, 3082, 3023, 3016, 3008, 1737, 1468, 1460, 1454, 1447, 1444, 1440, 1276, 1271, 1266, 1265, 1024, 1007, 923, 850, 848, 820, 761, 753, 745, 682, 674, 660, 654, 620, 595, 511, 382, 361, 328, 281, 267, 224, 214, 198, 180, 171, 157, 146, 133, 126, 103, 78, 67, 41, -234]}, "positions_Å": {"the saddle": "Hf55 4.09 4.95 17.12; O102 3.61 5.15 19.50; Si116 3.21 5.91 20.91; C117 4.80 6.35 21.77; H118 4.62 6.90 22.70; H119 5.37 5.45 22.02; H120 5.44 6.97 21.14; C121 2.22 4.81 22.04; H122 1.98 5.35 22.96; H123 1.27 4.48 21.60; H124 2.79 3.92 22.31; C125 2.26 7.50 20.58; H126 1.32 7.35 20.05; H127 2.03 8.00 21.52; H128 2.87 8.21 20.00; O142 5.63 5.46 18.43; H143 4.69 5.40 19.28; H144 6.31 6.13 18.18", "the surface after the step": "Hf55 4.19 4.88 16.91; O70 5.78 5.47 15.79; O72 5.11 2.96 17.40; O81 3.20 5.23 15.11; O94 2.89 6.59 17.22; O97 2.52 3.48 17.17; O142 5.07 5.59 18.50; H144 5.85 6.17 18.36"}}, {"sort": "the group's removal with the co-reactant", "equation": "C₃H₉Si* + H₂O → C₃H₁₀OSi + H*", "reacting_bonds": {"where_the_path's_search_began": "with its hydrogen going to an O atom bonded to one Hf and one Si, for the first molecule that was tried", "bonds_to_form": ["Si116–O142", "H143–O102"], "bonds_to_break": ["O142–H143", "Si116–O102"]}, "outcome": "One saddle was found on the path.", "values": [{"quantity": "barrier, from the bound molecule to the highest saddle", "eV": {"r²SCAN+rVV10": 2.12, "HSE06-D3(BJ)": 2.09, "optB88-vdW": 2.12, "rev-vdW-DF2": 2.04, "ωB97M-V": 2.18}, "agreement": "The slab's 5 methods with dispersion span 0.14 eV, or 7% of r²SCAN+rVV10's value."}, {"quantity": "energy of the highest saddle, from the reactants apart", "eV": {"r²SCAN+rVV10": 1.11, "HSE06-D3(BJ)": 1.2, "optB88-vdW": 1.17, "rev-vdW-DF2": 1.18, "ωB97M-V": 1.16}, "agreement": "The slab's 5 methods with dispersion agree on the sign, and span 0.09 eV, or 8% of r²SCAN+rVV10's value."}, {"quantity": "reaction energy with all the products on the surface, from the reactants apart", "eV": {"r²SCAN+rVV10": -0.37, "HSE06-D3(BJ)": -0.29, "optB88-vdW": -0.35, "rev-vdW-DF2": -0.26, "ωB97M-V": -0.34}, "agreement": "The slab's 5 methods with dispersion agree on the sign, and span 0.11 eV, or 30% of r²SCAN+rVV10's value."}, {"quantity": "reaction energy with the by-product in the gas, from the reactants apart", "eV": {"r²SCAN+rVV10": 0.43, "HSE06-D3(BJ)": 0.58, "optB88-vdW": 0.55, "rev-vdW-DF2": 0.4, "ωB97M-V": 0.51}, "agreement": "The slab's 5 methods with dispersion agree on the sign, and span 0.18 eV, or 42% of r²SCAN+rVV10's value."}, {"quantity": "desorption energy of the by-product, which includes the surface's relaxation afterwards, with no barrier searched for", "eV": {"r²SCAN+rVV10": 0.8, "HSE06-D3(BJ)": 0.87, "optB88-vdW": 0.9, "rev-vdW-DF2": 0.66, "ωB97M-V": 0.85}, "agreement": "The slab's 5 methods with dispersion agree on the sign, and span 0.24 eV, or 30% of r²SCAN+rVV10's value."}], "states": [{"state": "the saddle", "is": "a saddle", "energy_eV": 1.11, "lengths_Å": {"Si116–O142": 2.01, "H143–O102": 1.01, "O142–H143": 1.55, "Si116–O102": 1.82}, "angles_deg": {"H143–O142–Si116": 69, "O102–Si116–O142": 73, "O142–H143–O102": 124, "Si116–O102–H143": 89}, "imaginary_wavenumber_per_cm": 179, "bonded_neighbours_Å": {"O102": "H143 1.01, Si116 1.82, Hf55 2.15", "Si116": "O102 1.82, O142 2.01, C117 1.88, C121 1.88, C125 1.92", "O142": "H144 0.96, Si116 2.01", "H143": "O102 1.01"}, "bader_charges_e": {"O102": -1.43, "Si116": 3.04, "O142": -1.34, "H143": 0.63}, "gap_eV": {"r²SCAN+rVV10": 4.15, "HSE06-D3(BJ)": 5.18}, "dipole_e_Å": 0.16, "other_bonds_since_the_reactants": "O51–Hf55 formed"}, {"state": "the path's end", "is": "a minimum", "energy_eV": -0.37, "lengths_Å": {"Si116–O142": 1.67, "H143–O102": 0.97, "O142–H143": 1.85, "Si116–O102": 3.74}, "bonded_neighbours_Å": {"O102": "H143 0.97, Hf55 2.00", "Si116": "O142 1.67, C125 1.85, C121 1.87, C117 1.87", "O142": "H144 0.96, Si116 1.67", "H143": "O102 0.97"}, "bader_charges_e": {"O102": -1.3, "Si116": 3.04, "O142": -1.43, "H143": 0.62}, "gap_eV": {"r²SCAN+rVV10": 4.36, "HSE06-D3(BJ)": 5.42}, "dipole_e_Å": 0.59}, {"state": "the surface after the step", "is": "a minimum", "lengths_Å": {"H143–O102": 0.96}, "bonded_neighbours_Å": {"O102": "H143 0.96, Hf55 2.02", "H143": "O102 0.96"}, "bader_charges_e": {"O102": -1.26, "H143": 0.56}, "gap_eV": {"r²SCAN+rVV10": 4.36, "HSE06-D3(BJ)": 5.34}, "band_edges_from_the_vacuum_eV": {"r²SCAN+rVV10": {"highest_filled": -5.57, "lowest_empty": -1.22}, "HSE06-D3(BJ)": {"highest_filled": -6.27, "lowest_empty": -0.93}}, "dipole_e_Å": 0.57}]}], "rates": {"about": "Rates are by transition-state theory, from each named method's energies on r²SCAN+rVV10's structures, with a value for each temperature. The spread is the range of the methods' logarithms. rev-vdW-DF2 and optB88-vdW are close kin, so their agreement shows little. Gases are ideal, with their translation, rigid rotation, symmetry number and spin. Calculated vibrations are r²SCAN+rVV10's harmonic ones, of the whole molecule and of the surface's light atoms that it engages. A small imaginary one counts as real, and any under 50 cm⁻¹ is raised to that. Estimated vibrations come from a rule of ours, which turns a gas's rigid motions into soft vibrations and is fitted to calculated ones, so their prefactors are only typical ones. On 919 calculated states, most of them outside that fit, it misses the free energy's thermal part by 12% on average (about 13-fold in a rate at 280 °C), and by far more with bulky ligands, so it's shifted to match a like calculated state where there is one. Every site is taken to cover 0.2 nm², to match the calculated one, to ignore its neighbours and to trap each molecule that strikes it while it's empty. Desorption follows from that by detailed balance. “At once” marks a constant over kT/h, about 10¹³ s⁻¹, where this theory fails and no spread is given. A reaction's rate is how fast an unreacted site is converted for good, if that were its only reaction. A layer's group that leaves as a molecule counts as lost only once it's in the gas. The rate includes the wait for a molecule, so it can't exceed the collisions, and methods that all reach that limit may still differ on the barrier. Tunnelling, other conformers and a weakly bound molecule's free gliding are left out, so the spread isn't the whole error. These are single steps on an ideal face, and not rates of growth.", "celsius": [150, 250, 350, 450], "gas_pressure_Pa": 10, "log10_collisions_with_a_site_per_second": [4.8, 4.7, 4.7, 4.7], "the_whole_molecule": {"vibrations": "calculated", "entropy_of_adsorption_J_per_mol_K_at_250_C_and_1_bar": -153, "desorption": {"log10_prefactor_per_second_at_250_C": 16.5, "arrhenius_activation_energy_eV_at_250_C": {"r²SCAN+rVV10": 0.91, "rev-vdW-DF2": 0.75, "optB88-vdW": 0.84, "HSE06-D3(BJ)": 0.78, "ωB97M-V": 0.92}, "log10_rate_constant_per_second": {"r²SCAN+rVV10": [5.7, 7.8, 9.2, 10.2], "rev-vdW-DF2": [7.6, 9.3, 10.5, 11.3], "optB88-vdW": [6.5, 8.4, 9.7, 10.6], "HSE06-D3(BJ)": [7.3, 9.1, 10.2, 11.1], "ωB97M-V": [5.6, 7.7, 9.1, 10.1], "spread": [2.0, 1.6, 1.4, 1.2]}}, "log10_share_of_sites_taken_if_it_did_not_react": {"r²SCAN+rVV10": [-1.0, -3.0, -4.5, -5.5], "rev-vdW-DF2": [-2.8, -4.6, -5.8, -6.6], "optB88-vdW": [-1.7, -3.7, -5.0, -5.9], "HSE06-D3(BJ)": [-2.5, -4.3, -5.6, -6.4], "ωB97M-V": [-0.9, -3.0, -4.4, -5.4], "spread": [1.9, 1.6, 1.4, 1.2]}}, "reactions": [{"equation": "C₃H₉OSi* + H₂O → C₃H₁₀OSi + OH*", "vibrations": "calculated", "over_its_transition_state_from_the_bound_molecule": {"log10_prefactor_per_second_at_250_C": 12.4, "arrhenius_activation_energy_eV_at_250_C": {"r²SCAN+rVV10": 0.97, "rev-vdW-DF2": 0.88, "optB88-vdW": 0.96, "HSE06-D3(BJ)": 0.97, "ωB97M-V": 1.06}, "log10_rate_constant_per_second": {"r²SCAN+rVV10": [0.8, 3.0, 4.5, 5.6], "rev-vdW-DF2": [1.9, 3.9, 5.3, 6.3], "optB88-vdW": [1.0, 3.2, 4.6, 5.7], "HSE06-D3(BJ)": [0.8, 3.0, 4.5, 5.6], "ωB97M-V": [-0.2, 2.2, 3.8, 5.0], "spread": [2.1, 1.7, 1.5, 1.3]}}, "log10_reverse_rate_constant_per_second": {"r²SCAN+rVV10": [9.1, 9.5, 9.8, 10.0], "rev-vdW-DF2": [8.5, 9.0, 9.4, 9.6], "optB88-vdW": [9.0, 9.4, 9.7, 9.9], "HSE06-D3(BJ)": [8.3, 8.8, 9.2, 9.5], "ωB97M-V": [9.1, 9.5, 9.8, 10.0], "spread": [0.8, 0.7, 0.6, 0.5]}, "desorption_of_its_by_product": {"log10_prefactor_per_second_at_250_C": 17.2, "arrhenius_activation_energy_eV_at_250_C": {"r²SCAN+rVV10": 0.55, "rev-vdW-DF2": 0.51, "optB88-vdW": 0.64, "HSE06-D3(BJ)": 0.64, "ωB97M-V": 0.56}, "log10_rate_constant_per_second": {"r²SCAN+rVV10": [10.6, 11.8, 12.7, "at once"], "rev-vdW-DF2": [11.0, 12.2, 13.0, "at once"], "optB88-vdW": [9.6, 11.0, 12.0, 12.7], "HSE06-D3(BJ)": [9.6, 11.0, 12.0, 12.7], "ωB97M-V": [10.5, 11.8, 12.7, "at once"], "spread": [1.4, 1.2, 1.0, null]}}, "log10_chance_that_a_colliding_molecule_reacts_before_it_leaves": {"r²SCAN+rVV10": [-4.9, -4.7, -4.6, -4.5], "rev-vdW-DF2": [-5.7, -5.4, -5.2, -5.0], "optB88-vdW": [-5.6, -5.2, -5.0, -4.9], "HSE06-D3(BJ)": [-6.5, -6.0, -5.7, -5.5], "ωB97M-V": [-5.8, -5.5, -5.3, -5.1], "spread": [1.6, 1.3, 1.1, 1.0]}, "log10_rate_per_site_per_second_if_it_were_the_only_reaction": {"r²SCAN+rVV10": [-0.2, 0.0, 0.1, 0.1], "rev-vdW-DF2": [-0.9, -0.7, -0.5, -0.4], "optB88-vdW": [-0.8, -0.5, -0.4, -0.2], "HSE06-D3(BJ)": [-1.7, -1.3, -1.0, -0.8], "ωB97M-V": [-1.1, -0.8, -0.6, -0.4], "spread": [1.5, 1.3, 1.1, 0.9]}}, {"equation": "C₃H₉Si* + H₂O → C₃H₁₀OSi + H*", "vibrations": "calculated and estimated", "over_its_transition_state_from_the_bound_molecule": {"log10_prefactor_per_second_at_250_C": 12.4, "log10_rate_constant_per_second": {"r²SCAN+rVV10": [-12.2, -7.5, -4.3, -2.0], "rev-vdW-DF2": [-11.2, -6.7, -3.6, -1.4], "optB88-vdW": [-12.2, -7.5, -4.3, -2.0], "HSE06-D3(BJ)": [-11.8, -7.1, -4.0, -1.7], "ωB97M-V": [-12.9, -8.0, -4.8, -2.4], "spread": [1.7, 1.3, 1.2, 1.0]}}, "log10_rate_per_site_per_second_if_it_were_the_only_reaction": {"r²SCAN+rVV10": [-13.1, -10.5, -8.8, -7.5], "rev-vdW-DF2": [-14.0, -11.3, -9.4, -8.0], "optB88-vdW": [-13.8, -11.1, -9.3, -7.9], "HSE06-D3(BJ)": [-14.3, -11.5, -9.6, -8.2], "ωB97M-V": [-13.7, -11.0, -9.2, -7.8], "spread": [1.2, 1.0, 0.8, 0.7]}}]}, "run_times": ["r²SCAN+rVV10 relaxation, with the learned potential PET-MAD choosing the steps, 11 runs (129 to 144 atoms): 72 to 222 s each on 16 vCPUs (AMD EPYC, Intel Xeon).", "r²SCAN+rVV10 single point, with a search for lower electronic states, 17 runs (129 to 144 atoms): 136 to 281 s each on 16 vCPUs (AMD EPYC, Intel Xeon).", "r²SCAN+rVV10 relaxation of a molecule in the DFT code, with the learned potential PET-MAD choosing the steps, 3 runs (3 to 15 atoms): 14 to 61 s each on 8 vCPUs (AMD EPYC, Intel Xeon).", "r²SCAN+rVV10 single point of a molecule in the DFT code, with a search for lower electronic states, 3 runs (3 to 15 atoms): 15 to 66 s each on 8 vCPUs (AMD EPYC, Intel Xeon).", "search for the step's paths with the learned potential PET-MAD and D3(BJ), 2 runs (144 atoms): 2,851 to 8,246 s each on 32 vCPUs (AMD EPYC, Intel Xeon).", "r²SCAN+rVV10 search for saddles and their ends in the DFT code, with the learned potential PET-MAD choosing the steps, 2 runs (144 atoms): 859 to 2,596 s each on 16 vCPUs (AMD EPYC, Intel Xeon).", "anneals by molecular dynamics, and relaxations with a learned potential, and not DFT, 2 runs (129 atoms): 15 to 43 s each on one shared H100.", "rev-vdW-DF2 single point of a molecule in the DFT code, with a search for lower electronic states, 3 runs (3 to 15 atoms): 9 to 37 s each on 8 vCPUs (AMD EPYC, Intel Xeon).", "optB88-vdW single point of a molecule in the DFT code, with a search for lower electronic states, 3 runs (3 to 15 atoms): 16 to 30 s each on 8 vCPUs (AMD EPYC).", "HSE06-D3(BJ) single point of a molecule in the DFT code, with a search for lower electronic states, 3 runs (3 to 15 atoms): 10 to 40 s each on 8 vCPUs (AMD EPYC).", "ωB97M-V single point of a molecule in the DFT code, with a search for lower electronic states, 3 runs (3 to 15 atoms): 44 to 127 s each on 8 vCPUs (AMD EPYC).", "rev-vdW-DF2 single point, with a search for lower electronic states (141 atoms): 137 s on 16 vCPUs (Intel Xeon).", "optB88-vdW single point, with a search for lower electronic states (141 atoms): 97 s on 16 vCPUs (AMD EPYC).", "HSE06-D3(BJ) single point, with a search for lower electronic states (141 atoms): 25 s on one H200.", "ωB97M-V single point, with a search for lower electronic states (141 atoms): 54 s on one H200.", "rev-vdW-DF2 single points on 4 structures in the DFT code, with a search for lower electronic states, 2 runs (144 atoms): 325 to 377 s each on 16 vCPUs (AMD EPYC).", "optB88-vdW single points on 4 structures in the DFT code, with a search for lower electronic states, 2 runs (144 atoms): 454 to 528 s each on 16 vCPUs (AMD EPYC, Intel Xeon).", "HSE06-D3(BJ) single points on 4 structures in the DFT code, with a search for lower electronic states, 2 runs (144 atoms): 87 to 103 s each on one H200.", "ωB97M-V single points on 4 structures in the DFT code, with a search for lower electronic states, 2 runs (144 atoms): 189 to 194 s each on one H200.", "r²SCAN+rVV10 force constants by finite differences in the DFT code, 9 runs (129 to 144 atoms): 175 to 1,262 s each on 16 vCPUs (AMD EPYC, Intel Xeon).", "r²SCAN+rVV10 force constants by finite differences in the DFT code, 2 runs (3 to 15 atoms): 57 to 595 s each on 8 vCPUs (AMD EPYC)."]}